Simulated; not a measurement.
{"formula": "In5Se6", "space_group": "C2/m", "property": "relaxed structure and formation energy", "method": {"name": "r²SCAN+rVV10", "program": "dft", "known_error": "On compounds with a large volume per atom in our tests, it missed measured formation enthalpies by 0.06 eV per atom and volumes by 1.7% on average. Its competing phases and elements may have used any of our builds. Put on one zero, their energies agreed within 0.13 meV per atom in nine of ten, but about one magnetic run in fifty ended in another state."}, "notes": ["A learned potential took the relaxation's first steps, and DFT finished it. No distortion of lower symmetry was looked for, except any that an order of spins or orbitals brings, so the crystal may be unstable against one.", "The hull is built from a list of measured and predicted phases of these elements, in the same method. Most of those were relaxed by a learned potential and then loosely by DFT, which in a few left the potential's cell as it was.", "The states at the Fermi level are averaged over about 0.1 eV.", "A label such as In1 counts that element's sites, in the structure's order.", "The formation energy is relative to fcc In and trigonal Se.", "Our list of phases has no other structure of this formula, so none was compared."], "structure": {"cell": {"a": 6.948, "b": 12.022, "c": 7.031, "beta": 109.62}, "sites": [["In", "2a", 0, 0, 0], ["In", "4g", 0, 0.3284, 0], ["In", "4h", 0, 0.1651, 0.5], ["Se", "4i", 0.2538, 0, 0.7632], ["Se", "8j", 0.2486, 0.1659, 0.2425]], "relaxed_in": "r²SCAN+rVV10", "before_relaxation": {"source": "a calculated one from the Alexandria database", "space_group": "C2/m", "cell": {"a": 7.058, "b": 12.194, "c": 7.204, "beta": 109.48}, "sites": [["In", "2a", 0, 0, 0], ["In", "4g", 0, 0.3277, 0], ["In", "4h", 0, 0.165, 0.5], ["Se", "4i", 0.2531, 0, 0.7702], ["Se", "8j", 0.2462, 0.1669, 0.2374]]}}, "values": {"formation_energy_eV_per_atom": -0.631, "energy_above_hull_meV_per_atom": 32, "cohesive_energy_eV_per_atom": 3.31, "band_gap_eV": 0.0, "states_at_fermi_level_per_eV_per_atom": 0.21, "unenhanced_sommerfeld_coefficient_mJ_per_K2_per_mol_of_atoms": 0.49, "density_g_per_cm3": 6.29, "volume_Å3_per_atom": 25.14, "magnetic_order": "none", "dimensions_of_bonding": 3, "is_polar": false, "nearest_neighbours_Å": {"In–Se": 2.78}, "neighbours": {"In1": "6 Se (2 at 2.80 and 4 at 2.81 Å) [InSe₆ octahedron]", "In2": "6 Se (2 at 2.78, 2 at 2.82 and 2 at 2.84 Å) [InSe₆ octahedron]", "In3": "6 Se (2 at 2.88 and 4 at 2.89 Å) [InSe₆ octahedron]", "Se1": "5 In (1 at 2.80, 2 at 2.84 and 2 at 2.88 Å)", "Se2": "5 In at 2.78 to 2.89 Å"}, "shortest_distances_of_other_pairs_Å": {"In–In": 3.95}, "lowest_mixture_of_other_formulas": [{"formula": "InSe", "space_group": "R3m", "share_of_atoms": 0.545, "formation_energy_eV_per_atom": -0.654, "structure_is_from": "the Materials Project"}, {"formula": "In2Se3", "space_group": "I4_1/amd", "share_of_atoms": 0.455, "formation_energy_eV_per_atom": -0.674, "structure_is_by_analogy": true}], "energy_above_that_mixture_meV_per_atom": 32}, "notes_on_the_results": {"notes": ["Through their 6 Se, In1 and In2 each share edges with 10 In, and corners with 4 In (In–Se–In 176 to 179°). Through its 6 Se, In3 shares edges with 9 In, and corners with 6 In (In–Se–In 176 to 179°).", "The relaxed crystal is itself among the listed phases, one from Alexandria.", "No moments survive from a start with parallel spins."]}, "run_times": {"relaxation_and_ground_state": ["The learned potential PET-MAD, first guess at the structure, which DFT may not use (11 atoms): 12 s on 4 vCPUs (AMD EPYC).", "r²SCAN+rVV10 single point (11 atoms, 32 k-points, spin-polarised): 20 s on 4 vCPUs (AMD EPYC).", "r²SCAN+rVV10 single point, 3 runs (11 atoms): from 5 s (5×5×5 k-mesh, spin-polarised, light settings) to 8 s (5×5×5 k-mesh, light settings) on 16 vCPUs, summing to 21 s.", "r²SCAN+rVV10 relaxation, 2 runs (11 atoms): 18 s (135 k-points, 6 steps) and 25 s (288 k-points, 5 steps) on 16 vCPUs.", "r²SCAN+rVV10 single point with band energies (11 atoms, 180 k-points, bands at 244 k-points): 11 s on 16 vCPUs (AMD EPYC).", "Together these used 22 vCPU-minutes."]}}